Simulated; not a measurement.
{"formula": "KMgF3", "space_group": "Pm-3m", "property": "the optical frequencies, with the atoms that move in each", "method": {"name": "lattice dynamics at Γ, starting from the crystal as relaxed in SCAN", "program": "VASP 6.6.1", "run_in": "SCAN", "as_run": ["VASP calculated the vibrations at Γ from displacements in SCAN, for the relaxed crystal."], "in_general": "The harmonic frequencies at the zone centre of the primitive cell are calculated in the ground state's own method and magnetic order, for a metal or an insulator. They leave out the longitudinal shift, anharmonicity and the rest of the zone, so they can't show that a crystal is stable. Against 15 or more crystals' measurements, r²SCAN's and HSE06's highest frequency was typically 2 or 3% off, more if soft. Our DFT code gives the force constants, or VASP the forces on displaced atoms, from which our own scripts take them. The scripts impose the crystal's symmetry and the acoustic sum rule, and find the modes."}, "notes": ["VASP calculated the vibrations at Γ from displacements in SCAN, for the relaxed crystal."], "structure": {"cell": {"a": 3.956}, "sites": [["K", "1a", 0, 0, 0], ["Mg", "1b", 0.5, 0.5, 0.5], ["F", "3c", 0, 0.5, 0.5]], "relaxed_in": "SCAN", "starting_structure": "a measured one from the Crystallography Open Database"}, "values": {"lowest_optical_vibration_at_Γ_in_cm⁻¹": 162, "highest_vibration_at_Γ_without_the_longitudinal_shift_in_cm⁻¹": 498}, "notes_on_the_results": {"notes": ["Optical vibrations at Γ in cm⁻¹, each with the element that has the largest share of its kinetic energy: 162 (×3, 67% K), 197 (×3, 100% F), 297 (×3, 58% F), 498 (×3, 68% F). In a polar crystal these are the transverse frequencies.", "Each element's frequency in cm⁻¹, if one of its atoms moved in every primitive cell, all in step, with the other atoms held, as a root mean square over sites and directions: K 134, Mg 343 and F 298. That leaves out the forces between an atom and its own copies, the nearest 4.0 Å away, so an atom that moved alone could be far faster. The root mean square of all the frequencies at Γ, with the three acoustic ones as zero, is 283 cm⁻¹."]}, "run_times": {"this_calculation": ["VASP, SCAN forces in one displaced cell for Γ phonons, 8 runs (5 atoms, 128 k-points): 23 to 64 s each on 16 vCPUs (AMD EPYC), summing to 5.3 min."]}}